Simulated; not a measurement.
{"material": "amorphous Nb₀.₉Hf₀.₁O₂.₄₅ on Ge₇Sn", "family": "amorphous insulators on silicon, germanium and other cubic channels", "design": {"channel": "Ge7Sn", "host": "Nb", "guest": "Hf", "share": 0.1, "nitrogen": 0}, "what": "one periodic stack of amorphous Nb₀.₉Hf₀.₁O₂.₄₅ and Ge₇Sn(001), with two interfaces", "formula": "Hf4Nb34Sn12Ge76O109", "method": "A stack is periodic, with two abrupt interfaces on Ge₇Sn(001), and has no native oxide, interlayer, hydrogen or fixed charge. The insulator has just enough extra anions to take the electrons of the faces' cut bonds. The channel is an unstrained, ordered cell of eight atoms, and not a random alloy. The insulator was melted and quenched between the faces by the learned potential PET-MAD, with every mass set to 25 u, under restraints that keep the channel whole, its back bonds free of anions, the anions apart and the film unpolarised. Then r²SCAN relaxed it for up to about eight steps at one k-point, with the channel's inner planes held, and lined up the two sides by the potentials at their atoms. The insulator's edges are medians over 6 cells of the glass alone, which PET-MAD quenched and r²SCAN relaxed. They are from PBE0 with 1/ε∞ of exact exchange, in one snapshot of PET-MAD's zero-point and 300 K vibrations. The channel's edges are HSE06's at r²SCAN's lattice, with the valence edge raised as spin–orbit coupling raises r²SCAN's. The code is our DFT code, but for the channel's lattice and spin–orbit shift and the glass's ε∞, which are VASP's.", "check_against_measurements": {"summary": "This method failed its check, against internal photoemission from one group on 12 channels and photoemission from seven groups on silicon. Between channels, a change in the insulator's conduction edge over the channel's valence edge was 0.68 eV off (root mean square), where 0.5 was allowed and predicting no change gives 0.70. A change of insulator was 0.69 eV off for electrons, against 0.64, and 0.87 for holes, against 0.92. Without silica, both were about twice as far off as predicting no change. Against internal photoemission, the conduction edges of insulators other than silica lay 0.5 eV too low on silicon, on average, and 0.5 eV too high on germanium. Barriers for holes were 0.7 eV too high on average, and Al₂O₃'s and HfO₂'s on silicon 0.9 to 2.3 eV too high. Nine of the alloy channels weren't compared, SiGe among them. The channel's gap, which the barrier for electrons subtracts, is unchecked, as are the density, the permittivity and the bonds.", "properties": {}}, "caveats": ["The potential feels no long-range field, and it sets where the ions near the interface end up, and so the interface's dipole. Melting eight pairs again in r²SCAN moved their mean barriers by up to 0.7 eV, and the standard errors leave that out.", "A stack has a gap if r²SCAN gives it over 0.3 eV at its one k-point. The others are averaged in, and the mean is unsound if they are the majority.", "By our own rule, a cell is partly crystallised if its cations' strongest Bragg peak is over half a perfect crystal's. Glassy ones have 0.15 to 0.4 of it, and some lie between.", "The hybrid's gaps of these glasses can miss those of real films by about 2 eV either way. Silica's is 9.9 eV against a measured 8.9 (Afanas'ev and Stesmans, 2000)."], "caution": "Some of these results are doubtful; see the notes after them.", "this_stack": {"electron_barrier_ev": 1.543, "hole_barrier_ev": 3.791, "r2scan_gap_at_one_k_point_ev": 0.563}, "mean_of_all_stacks": {"electron_barrier_ev": 1.441, "hole_barrier_ev": 3.893, "percent_with_a_gap": 50.0}, "partly_crystallised": false, "strongest_bragg_peak_of_the_cations": 0.254, "mean_atom_of_the_channel_faces": {"bonds_to_insulator_anions": 2.062, "bonds_to_insulator_cations": 0.0, "bonds_along_the_face": 0.0, "share_with_under_four_bonds": 0.0}, "largest_force_left_ev_angstrom": 0.038, "quench_ps": 14.4, "structure_from_learned_potential": {"lattice_angstrom": [[11.592, 0.0, 0.0], [0.0, 11.592, 0.0], [0.0, 0.0, 38.511]], "sites_fractional": [["Ge", 0.9796, 0.9822, 0.3763], ["Ge", 0.2578, 0.2954, 0.371], ["Ge", 0.9374, 0.4893, 0.4059], ["Ge", 0.2509, 0.807, 0.3848], ["Ge", 0.482, 0.9836, 0.3854], ["Ge", 0.7585, 0.2832, 0.3788], ["Ge", 0.473, 0.4815, 0.3756], ["Ge", 0.7653, 0.7738, 0.3807], ["Ge", 0.1041, 0.4064, 0.3388], ["Sn", 0.3778, 0.1287, 0.3421], ["Ge", 0.1257, 0.8877, 0.3386], ["Sn", 0.3539, 0.642, 0.3445], ["Ge", 0.6235, 0.3852, 0.3391], ["Sn", 0.8726, 0.1382, 0.3399], ["Ge", 0.6205, 0.8785, 0.3435], ["Sn", 0.8915, 0.6129, 0.3468], ["Ge", 0.0101, 0.2596, 0.3012], ["Ge", 0.2506, 0.003, 0.3008], ["Ge", 0.0083, 0.7516, 0.3034], ["Ge", 0.2461, 0.5017, 0.3011], ["Ge", 0.5071, 0.2545, 0.3017], ["Ge", 0.7439, 0.9981, 0.3032], ["Ge", 0.5006, 0.7549, 0.3042], ["Ge", 0.7523, 0.5019, 0.3027], ["Ge", 0.125, 0.125, 0.2646], ["Ge", 0.375, 0.375, 0.2646], ["Ge", 0.125, 0.625, 0.2646], ["Ge", 0.375, 0.875, 0.2646], ["Ge", 0.625, 0.125, 0.2646], ["Ge", 0.875, 0.375, 0.2646], ["Ge", 0.625, 0.625, 0.2646], ["Ge", 0.875, 0.875, 0.2646], ["Ge", 0.0041, 0.9959, 0.2282], ["Ge", 0.2459, 0.2541, 0.2282], ["Ge", 0.0041, 0.4959, 0.2282], ["Ge", 0.2459, 0.7541, 0.2282], ["Ge", 0.5041, 0.9959, 0.2282], ["Ge", 0.7459, 0.2541, 0.2282], ["Ge", 0.5041, 0.4959, 0.2282], ["Ge", 0.7459, 0.7541, 0.2282], ["Ge", 0.125, 0.375, 0.1894], ["Sn", 0.375, 0.125, 0.1894], ["Ge", 0.125, 0.875, 0.1894], ["Sn", 0.375, 0.625, 0.1894], ["Ge", 0.625, 0.375, 0.1894], ["Sn", 0.875, 0.125, 0.1894], ["Ge", 0.625, 0.875, 0.1894], ["Sn", 0.875, 0.625, 0.1894], ["Ge", 0.0041, 0.2541, 0.1505], ["Ge", 0.2459, 0.9959, 0.1505], ["Ge", 0.0041, 0.7541, 0.1505], ["Ge", 0.2459, 0.4959, 0.1505], ["Ge", 0.5041, 0.2541, 0.1505], ["Ge", 0.7459, 0.9959, 0.1505], ["Ge", 0.5041, 0.7541, 0.1505], ["Ge", 0.7459, 0.4959, 0.1505], ["Ge", 0.125, 0.125, 0.1141], ["Ge", 0.375, 0.375, 0.1141], ["Ge", 0.125, 0.625, 0.1141], ["Ge", 0.375, 0.875, 0.1141], ["Ge", 0.625, 0.125, 0.1141], ["Ge", 0.875, 0.375, 0.1141], ["Ge", 0.625, 0.625, 0.1141], ["Ge", 0.875, 0.875, 0.1141], ["Ge", 0.0098, 0.9877, 0.078], ["Ge", 0.2497, 0.2571, 0.0781], ["Ge", 0.0059, 0.4947, 0.0767], ["Ge", 0.2514, 0.7474, 0.075], ["Ge", 0.4975, 0.0014, 0.0801], ["Ge", 0.7479, 0.257, 0.0784], ["Ge", 0.5021, 0.4962, 0.0776], ["Ge", 0.7519, 0.7452, 0.0777], ["Ge", 0.1475, 0.3895, 0.0394], ["Sn", 0.3627, 0.1174, 0.0389], ["Ge", 0.1212, 0.8645, 0.0369], ["Sn", 0.3873, 0.6214, 0.0333], ["Ge", 0.6232, 0.3767, 0.0403], ["Sn", 0.8878, 0.1291, 0.0434], ["Ge", 0.6254, 0.8771, 0.0475], ["Sn", 0.8717, 0.6121, 0.0351], ["Ge", 0.0371, 0.2469, 0.0091], ["Ge", 0.2562, 0.9707, 0.9986], ["Ge", 0.0222, 0.7197, 0.9969], ["Ge", 0.2414, 0.5203, 0.9902], ["Ge", 0.5368, 0.2128, 0.0087], ["Ge", 0.7403, 0.0031, 0.0115], ["Ge", 0.4988, 0.7939, 0.0032], ["Ge", 0.7244, 0.4983, 0.9936], ["Nb", 0.4452, 0.9218, 0.7739], ["O", 0.4896, 0.1682, 0.8294], ["O", 0.1247, 0.4192, 0.8476], ["Nb", 0.6127, 0.7768, 0.7059], ["O", 0.342, 0.6942, 0.5369], ["Nb", 0.3982, 0.3196, 0.5115], ["O", 0.5139, 0.4615, 0.9335], ["Nb", 0.0454, 0.7294, 0.7001], ["Nb", 0.9042, 0.3187, 0.9364], ["O", 0.8683, 0.3534, 0.4034], ["O", 0.7779, 0.9324, 0.9723], ["Nb", 0.7433, 0.6689, 0.6246], ["O", 0.2323, 0.9605, 0.5613], ["O", 0.7998, 0.6524, 0.8915], ["O", 0.9211, 0.5355, 0.8191], ["O", 0.1976, 0.5861, 0.5972], ["Nb", 0.5819, 0.1742, 0.4496], ["O", 0.7429, 0.8852, 0.6961], ["Hf", 0.2641, 0.0203, 0.8516], ["O", 0.5103, 0.6148, 0.8895], ["O", 0.2138, 0.8611, 0.8419], ["O", 0.846, 0.2031, 0.5195], ["Nb", 0.6204, 0.6538, 0.7764], ["Nb", 0.8546, 0.8632, 0.7301], ["O", 0.4507, 0.2477, 0.466], ["Nb", 0.3155, 0.7822, 0.4972], ["Hf", 0.9442, 0.755, 0.9068], ["O", 0.917, 0.7914, 0.8507], ["O", 0.3563, 0.9332, 0.5022], ["O", 0.7576, 0.429, 0.5341], ["O", 0.7399, 0.3782, 0.9637], ["Nb", 0.9916, 0.4669, 0.86], ["O", 0.4058, 0.7037, 0.4626], ["O", 0.3985, 0.0444, 0.8838], ["O", 0.0923, 0.698, 0.8137], ["Nb", 0.7444, 0.0573, 0.7924], ["O", 0.8386, 0.0052, 0.7551], ["O", 0.6529, 0.376, 0.8312], ["Nb", 0.3899, 0.196, 0.7935], ["Nb", 0.2236, 0.6942, 0.7802], ["O", 0.9582, 0.4411, 0.9118], ["O", 0.1016, 0.8177, 0.8987], ["O", 0.521, 0.297, 0.7682], ["O", 0.6687, 0.2157, 0.409], ["O", 0.4584, 0.4734, 0.4887], ["O", 0.5271, 0.7761, 0.7897], ["Nb", 0.5177, 0.5825, 0.4608], ["O", 0.8973, 0.6875, 0.6358], ["O", 0.0861, 0.1258, 0.5351], ["Nb", 0.1723, 0.7258, 0.8651], ["O", 0.0209, 0.2357, 0.4667], ["O", 0.7065, 0.499, 0.7672], ["O", 0.9359, 0.9839, 0.4854], ["O", 0.3751, 0.8834, 0.3993], ["O", 0.3284, 0.3518, 0.7994], ["O", 0.6171, 0.0406, 0.9176], ["O", 0.5385, 0.5283, 0.4152], ["Nb", 0.6753, 0.9041, 0.9341], ["O", 0.255, 0.14, 0.8152], ["Hf", 0.7372, 0.8263, 0.8571], ["O", 0.2461, 0.3522, 0.4805], ["O", 0.0039, 0.2027, 0.9275], ["O", 0.1106, 0.6908, 0.6585], ["O", 0.7973, 0.9523, 0.824], ["O", 0.9552, 0.3445, 0.9824], ["O", 0.5165, 0.2571, 0.965], ["O", 0.8205, 0.8847, 0.9038], ["O", 0.6802, 0.6017, 0.9599], ["O", 0.741, 0.7024, 0.8167], ["Nb", 0.9739, 0.1259, 0.5014], ["O", 0.8714, 0.8815, 0.3872], ["O", 0.8418, 0.667, 0.5117], ["O", 0.1999, 0.237, 0.4113], ["O", 0.2901, 0.6423, 0.8288], ["O", 0.6269, 0.7157, 0.6604], ["O", 0.5005, 0.8739, 0.7203], ["Nb", 0.1393, 0.3228, 0.4475], ["O", 0.0259, 0.4649, 0.6394], ["O", 0.1545, 0.0686, 0.8874], ["O", 0.6518, 0.6343, 0.4793], ["O", 0.6962, 0.4456, 0.8957], ["O", 0.655, 0.1285, 0.4883], ["O", 0.6752, 0.3393, 0.4684], ["Nb", 0.5464, 0.0776, 0.871], ["O", 0.7274, 0.741, 0.4241], ["O", 0.0047, 0.8856, 0.7084], ["O", 0.3019, 0.5595, 0.77], ["O", 0.3601, 0.8567, 0.0028], ["Nb", 0.6579, 0.3556, 0.783], ["O", 0.0367, 0.0007, 0.4185], ["O", 0.7182, 0.7655, 0.7484], ["O", 0.3069, 0.8228, 0.7672], ["O", 0.74, 0.7255, 0.58], ["O", 0.6394, 0.1073, 0.9968], ["O", 0.5255, 0.0384, 0.4263], ["O", 0.2649, 0.2391, 0.9307], ["O", 0.282, 0.6623, 0.897], ["O", 0.9436, 0.783, 0.4563], ["Nb", 0.3309, 0.5674, 0.5701], ["O", 0.8872, 0.3272, 0.8554], ["Nb", 0.3663, 0.4996, 0.8141], ["Nb", 0.1656, 0.1298, 0.9333], ["Nb", 0.3768, 0.5323, 0.9056], ["Nb", 0.8195, 0.6813, 0.4639], ["O", 0.1165, 0.1471, 0.9854], ["Nb", 0.9174, 0.6975, 0.8116], ["Nb", 0.2384, 0.0448, 0.5249], ["O", 0.3327, 0.1811, 0.5286], ["O", 0.5478, 0.2951, 0.5305], ["O", 0.4013, 0.9552, 0.8171], ["O", 0.5155, 0.5382, 0.8034], ["Nb", 0.7031, 0.2965, 0.5119], ["O", 0.6019, 0.9393, 0.8557], ["O", 0.8983, 0.692, 0.7085], ["O", 0.9227, 0.7834, 0.772], ["O", 0.3677, 0.3822, 0.3916], ["O", 0.5566, 0.6416, 0.7317], ["Nb", 0.6587, 0.5986, 0.9106], ["O", 0.4505, 0.5776, 0.596], ["O", 0.7662, 0.2477, 0.9147], ["Nb", 0.042, 0.5932, 0.6187], ["O", 0.0743, 0.4536, 0.4265], ["O", 0.336, 0.4216, 0.5461], ["O", 0.5674, 0.2485, 0.8902], ["O", 0.1616, 0.7874, 0.4899], ["O", 0.1287, 0.62, 0.9826], ["O", 0.9555, 0.7506, 0.9573], ["O", 0.7582, 0.2276, 0.7809], ["O", 0.1304, 0.6812, 0.7399], ["O", 0.2889, 0.4923, 0.9473], ["O", 0.1513, 0.0136, 0.4804], ["O", 0.398, 0.0794, 0.759], ["O", 0.5607, 0.8421, 0.9641], ["O", 0.6064, 0.0026, 0.7795], ["O", 0.6349, 0.7795, 0.9028], ["O", 0.8725, 0.5459, 0.445], ["Hf", 0.8084, 0.5801, 0.5556], ["Nb", 0.0674, 0.8962, 0.4555], ["O", 0.3596, 0.4507, 0.8654], ["Nb", 0.6044, 0.329, 0.9313], ["O", 0.2417, 0.9948, 0.9544], ["O", 0.1669, 0.8098, 0.423], ["O", 0.0379, 0.6218, 0.8786], ["Nb", 0.7367, 0.2882, 0.8642], ["O", 0.9617, 0.5773, 0.5746], ["O", 0.7101, 0.1443, 0.8451], ["O", 0.744, 0.5254, 0.6076]]}, "structure_after_r2scan": {"lattice_angstrom": [[11.592, 0.0, 0.0], [0.0, 11.592, 0.0], [0.0, 0.0, 38.511]], "sites_fractional": [["Ge", 0.971, 0.9799, 0.3734], ["Ge", 0.2461, 0.2992, 0.3684], ["Ge", 0.9146, 0.4797, 0.4067], ["Ge", 0.2393, 0.7998, 0.3809], ["Ge", 0.4711, 0.9788, 0.3808], ["Ge", 0.7414, 0.277, 0.3762], ["Ge", 0.4668, 0.4789, 0.3726], ["Ge", 0.7565, 0.7754, 0.3789], ["Ge", 0.0962, 0.412, 0.3368], ["Sn", 0.3667, 0.1311, 0.341], ["Ge", 0.1152, 0.8843, 0.3364], ["Sn", 0.3496, 0.6392, 0.3428], ["Ge", 0.617, 0.3852, 0.3369], ["Sn", 0.8681, 0.1402, 0.3393], ["Ge", 0.6149, 0.8771, 0.3409], ["Sn", 0.883, 0.6114, 0.3477], ["Ge", 0.0085, 0.259, 0.3004], ["Ge", 0.2461, 0.9994, 0.3], ["Ge", 0.0011, 0.7452, 0.3024], ["Ge", 0.2441, 0.4983, 0.2996], ["Ge", 0.503, 0.2512, 0.3006], ["Ge", 0.7434, 0.9969, 0.3021], ["Ge", 0.4975, 0.7522, 0.3025], ["Ge", 0.7501, 0.5013, 0.3018], ["Ge", 0.125, 0.125, 0.2646], ["Ge", 0.375, 0.375, 0.2646], ["Ge", 0.125, 0.625, 0.2646], ["Ge", 0.375, 0.875, 0.2646], ["Ge", 0.625, 0.125, 0.2646], ["Ge", 0.875, 0.375, 0.2646], ["Ge", 0.625, 0.625, 0.2646], ["Ge", 0.875, 0.875, 0.2646], ["Ge", 0.0041, 0.9959, 0.2282], ["Ge", 0.2459, 0.2541, 0.2282], ["Ge", 0.0041, 0.4959, 0.2282], ["Ge", 0.2459, 0.7541, 0.2282], ["Ge", 0.5041, 0.9959, 0.2282], ["Ge", 0.7459, 0.2541, 0.2282], ["Ge", 0.5041, 0.4959, 0.2282], ["Ge", 0.7459, 0.7541, 0.2282], ["Ge", 0.125, 0.375, 0.1894], ["Sn", 0.375, 0.125, 0.1894], ["Ge", 0.125, 0.875, 0.1894], ["Sn", 0.375, 0.625, 0.1894], ["Ge", 0.625, 0.375, 0.1894], ["Sn", 0.875, 0.125, 0.1894], ["Ge", 0.625, 0.875, 0.1894], ["Sn", 0.875, 0.625, 0.1894], ["Ge", 0.0041, 0.2541, 0.1505], ["Ge", 0.2459, 0.9959, 0.1505], ["Ge", 0.0041, 0.7541, 0.1505], ["Ge", 0.2459, 0.4959, 0.1505], ["Ge", 0.5041, 0.2541, 0.1505], ["Ge", 0.7459, 0.9959, 0.1505], ["Ge", 0.5041, 0.7541, 0.1505], ["Ge", 0.7459, 0.4959, 0.1505], ["Ge", 0.125, 0.125, 0.1141], ["Ge", 0.375, 0.375, 0.1141], ["Ge", 0.125, 0.625, 0.1141], ["Ge", 0.375, 0.875, 0.1141], ["Ge", 0.625, 0.125, 0.1141], ["Ge", 0.875, 0.375, 0.1141], ["Ge", 0.625, 0.625, 0.1141], ["Ge", 0.875, 0.875, 0.1141], ["Ge", 0.0086, 0.9893, 0.0774], ["Ge", 0.2487, 0.2573, 0.0777], ["Ge", 0.0035, 0.4966, 0.0768], ["Ge", 0.25, 0.7488, 0.0749], ["Ge", 0.4969, 0.0018, 0.0796], ["Ge", 0.7501, 0.2547, 0.0779], ["Ge", 0.5023, 0.495, 0.0773], ["Ge", 0.7499, 0.7462, 0.0772], ["Ge", 0.1439, 0.3921, 0.0396], ["Sn", 0.3608, 0.1174, 0.0374], ["Ge", 0.1208, 0.866, 0.0358], ["Sn", 0.3884, 0.624, 0.0335], ["Ge", 0.6223, 0.3729, 0.0398], ["Sn", 0.8882, 0.1288, 0.0406], ["Ge", 0.6256, 0.8799, 0.046], ["Sn", 0.8699, 0.6121, 0.0337], ["Ge", 0.0339, 0.2552, 0.0078], ["Ge", 0.2582, 0.9681, 0.9975], ["Ge", 0.0205, 0.7208, 0.9963], ["Ge", 0.2386, 0.5254, 0.9922], ["Ge", 0.5342, 0.2125, 0.0078], ["Ge", 0.7368, 0.0066, 0.0092], ["Ge", 0.4973, 0.7948, 0.0031], ["Ge", 0.7244, 0.4894, 0.9935], ["Nb", 0.4303, 0.9176, 0.7713], ["O", 0.4787, 0.162, 0.8271], ["O", 0.1184, 0.4201, 0.8413], ["Nb", 0.5917, 0.7615, 0.7036], ["O", 0.3086, 0.6694, 0.5358], ["Nb", 0.3813, 0.3045, 0.5084], ["O", 0.5129, 0.458, 0.932], ["Nb", 0.0244, 0.7076, 0.6981], ["Nb", 0.8998, 0.3151, 0.9347], ["O", 0.8504, 0.3418, 0.4025], ["O", 0.7718, 0.9353, 0.9695], ["Nb", 0.7022, 0.6447, 0.6202], ["O", 0.2196, 0.9546, 0.5634], ["O", 0.8002, 0.635, 0.8965], ["O", 0.9095, 0.532, 0.8162], ["O", 0.1591, 0.5542, 0.5941], ["Nb", 0.5637, 0.1626, 0.4456], ["O", 0.7269, 0.863, 0.6916], ["Hf", 0.2508, 0.0187, 0.8507], ["O", 0.4964, 0.618, 0.8921], ["O", 0.206, 0.8577, 0.8413], ["O", 0.8294, 0.1888, 0.5141], ["Nb", 0.6043, 0.6478, 0.7757], ["Nb", 0.8359, 0.8504, 0.7266], ["O", 0.4308, 0.2321, 0.4628], ["Nb", 0.2894, 0.7592, 0.4958], ["Hf", 0.9333, 0.7491, 0.9063], ["O", 0.9034, 0.786, 0.8491], ["O", 0.3275, 0.9096, 0.5028], ["O", 0.7356, 0.4197, 0.5273], ["O", 0.7374, 0.3729, 0.9614], ["Nb", 0.9853, 0.4608, 0.8564], ["O", 0.3825, 0.6864, 0.4608], ["O", 0.3888, 0.041, 0.8812], ["O", 0.08, 0.7014, 0.8106], ["Nb", 0.7315, 0.0529, 0.7885], ["O", 0.8175, 0.9939, 0.75], ["O", 0.6378, 0.3679, 0.8282], ["Nb", 0.3776, 0.1889, 0.7917], ["Nb", 0.2115, 0.6855, 0.7774], ["O", 0.962, 0.4279, 0.9074], ["O", 0.0911, 0.8112, 0.8971], ["O", 0.5087, 0.2897, 0.7655], ["O", 0.643, 0.2068, 0.4034], ["O", 0.4433, 0.456, 0.4858], ["O", 0.5156, 0.7739, 0.7881], ["Nb", 0.4991, 0.5701, 0.4586], ["O", 0.8545, 0.6485, 0.6332], ["O", 0.0623, 0.1008, 0.5341], ["Nb", 0.1615, 0.7219, 0.8634], ["O", 0.0094, 0.2125, 0.4638], ["O", 0.6895, 0.4942, 0.7652], ["O", 0.9154, 0.9645, 0.481], ["O", 0.3685, 0.8724, 0.3922], ["O", 0.3217, 0.3456, 0.7979], ["O", 0.6057, 0.0297, 0.916], ["O", 0.5289, 0.5235, 0.4129], ["Nb", 0.6704, 0.8958, 0.9326], ["O", 0.2419, 0.1354, 0.813], ["Hf", 0.7271, 0.827, 0.854], ["O", 0.2289, 0.3423, 0.4787], ["O", 0.9907, 0.1916, 0.9275], ["O", 0.072, 0.6567, 0.6557], ["O", 0.788, 0.9512, 0.8204], ["O", 0.9527, 0.3509, 0.9797], ["O", 0.509, 0.2566, 0.9638], ["O", 0.8131, 0.879, 0.9016], ["O", 0.6737, 0.5931, 0.9607], ["O", 0.7278, 0.6997, 0.8155], ["Nb", 0.9569, 0.1043, 0.4983], ["O", 0.8499, 0.8945, 0.384], ["O", 0.8189, 0.6702, 0.509], ["O", 0.186, 0.2396, 0.4081], ["O", 0.2745, 0.6364, 0.8267], ["O", 0.5959, 0.696, 0.6586], ["O", 0.4856, 0.8646, 0.7178], ["Nb", 0.1209, 0.3118, 0.4461], ["O", 0.9846, 0.4286, 0.6329], ["O", 0.1421, 0.0652, 0.8863], ["O", 0.63, 0.6278, 0.4769], ["O", 0.6846, 0.4419, 0.8924], ["O", 0.6363, 0.1144, 0.484], ["O", 0.6564, 0.3233, 0.4639], ["Nb", 0.5378, 0.075, 0.8697], ["O", 0.7116, 0.7442, 0.4221], ["O", 0.9836, 0.8661, 0.7039], ["O", 0.2907, 0.5504, 0.7691], ["O", 0.3611, 0.855, 0.9945], ["Nb", 0.6448, 0.3484, 0.7801], ["O", 0.0305, 0.9898, 0.4158], ["O", 0.7012, 0.7532, 0.7454], ["O", 0.2944, 0.8143, 0.7643], ["O", 0.7091, 0.7139, 0.5773], ["O", 0.6378, 0.1108, 0.9935], ["O", 0.5121, 0.0247, 0.4227], ["O", 0.2541, 0.2409, 0.9253], ["O", 0.2687, 0.6543, 0.8951], ["O", 0.9317, 0.7663, 0.4494], ["Nb", 0.299, 0.5452, 0.5696], ["O", 0.8758, 0.3251, 0.8503], ["Nb", 0.3529, 0.4928, 0.8145], ["Nb", 0.1581, 0.1305, 0.9323], ["Nb", 0.3682, 0.5303, 0.9063], ["Nb", 0.7997, 0.6779, 0.4611], ["O", 0.1188, 0.1621, 0.9835], ["Nb", 0.9073, 0.6931, 0.8096], ["Nb", 0.2181, 0.0296, 0.5253], ["O", 0.3115, 0.1666, 0.5251], ["O", 0.5314, 0.2769, 0.5265], ["O", 0.3857, 0.9525, 0.814], ["O", 0.501, 0.5368, 0.8035], ["Nb", 0.6864, 0.281, 0.5073], ["O", 0.5909, 0.9374, 0.8527], ["O", 0.8797, 0.6695, 0.7074], ["O", 0.9045, 0.7734, 0.7689], ["O", 0.3616, 0.3791, 0.3881], ["O", 0.5342, 0.6328, 0.7317], ["Nb", 0.6502, 0.592, 0.9116], ["O", 0.4122, 0.565, 0.5976], ["O", 0.7607, 0.2466, 0.9118], ["Nb", 0.0036, 0.5612, 0.6152], ["O", 0.0507, 0.4438, 0.4277], ["O", 0.3231, 0.4041, 0.5446], ["O", 0.5601, 0.242, 0.8893], ["O", 0.137, 0.7674, 0.4873], ["O", 0.1285, 0.6241, 0.9813], ["O", 0.9513, 0.7491, 0.9565], ["O", 0.7462, 0.2206, 0.7774], ["O", 0.1162, 0.6667, 0.7378], ["O", 0.2892, 0.4932, 0.9494], ["O", 0.1307, 0.9958, 0.4796], ["O", 0.3849, 0.0734, 0.7561], ["O", 0.564, 0.8218, 0.9622], ["O", 0.5922, 0.9976, 0.7772], ["O", 0.6334, 0.7698, 0.8992], ["O", 0.8423, 0.535, 0.4449], ["Hf", 0.7763, 0.5711, 0.5502], ["Nb", 0.0535, 0.8816, 0.452], ["O", 0.3529, 0.4494, 0.8651], ["Nb", 0.6002, 0.3232, 0.9304], ["O", 0.234, 0.9977, 0.9536], ["O", 0.1621, 0.7997, 0.4207], ["O", 0.0264, 0.6173, 0.8742], ["Nb", 0.7272, 0.2862, 0.8618], ["O", 0.9261, 0.5583, 0.5704], ["O", 0.6981, 0.1413, 0.8431], ["O", 0.6978, 0.5065, 0.599]]}, "definitions": "The barrier for holes is the channel's valence edge less the insulator's, and that for electrons is the insulator's conduction edge less the channel's. By our own rule, the glass's valence edge passes over one filled level for every 20 anions, which in oxides usually puts it 0.2 to 0.7 eV under the highest, and with nitrogen can put it further. Its conduction edge passes over up to as many empty levels that are spread over fewer than ten atoms.", "notes_on_the_results": {"caveats": ["The channel has next to no gap in this calculation, and any that the real one has would lower the barrier for electrons."]}, "run_times": ["r²SCAN and HSE06 on the channel's crystal in our DFT code (8 atoms): 55 s on 16 vCPUs (Intel Xeon).", "melt, quench and vibrations of the glass with PET-MAD, 6 runs (100 atoms): 1,700 to 2,120 s each on 4 vCPUs (AMD EPYC).", "r²SCAN relaxation of the glass in our DFT code, 6 runs (100 atoms): 446 to 1,122 s each on 16 vCPUs (AMD EPYC, Intel Xeon).", "levels of the glass in our DFT code, once with HSE06 and twice with dielectric-dependent PBE0, 6 runs (100 atoms): 338 to 763 s each on 16 vCPUs (AMD EPYC, Intel Xeon).", "melt and quench of the insulator on the channel with PET-MAD, 10 runs (235 atoms): 581 to 1,154 s each on 16 vCPUs (AMD EPYC, Intel Xeon).", "r²SCAN relaxation of the stack in our DFT code, 10 runs (235 atoms): 431 to 1,075 s each on 16 vCPUs (AMD EPYC, Intel Xeon)."]}